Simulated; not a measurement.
{"formula": "MgNiBi", "space_group": "F-43m", "property": "surface energy and work function", "of": {"face": "(1 1 1)", "terminations": ["Bi, with Ni at 0.89 Å beneath it as cut", "Mg, with Ni at 0.89 Å beneath it as cut"]}, "method": {"name": "r²SCAN on a slab", "program": "dft", "known_error": "In our r²SCAN tests, work functions were 0.2 eV too low on average and up to 0.7 (37 faces of 16 crystals), and five elements' mean surface energies within 21% of measurement; compounds' are untested."}, "notes": ["The slab has no spin, so any moment that Ni would take up at the face is left out.", "The surface stress is rough: in our test on one face of a metal, it went from 0.8 to 1.9 N/m with the mesh and the thickness.", "The cut breaks 18.0 Mg–Bi (3.10 Å), 6.0 Mg–Ni (2.68 Å) and 6.0 Ni–Bi (2.68 Å) bonds per nm², for the two new faces together.", "The slab's two sides differ, so its energy and stress are their means, and any pair of numbers is in the order of the terminations.", "The slab is bare and stoichiometric. A learned potential (PET-OMat) chose its cut and starting positions, from which r²SCAN relaxed it, with its middle held. A reconstruction may have been missed, and no other thickness was tried.", "The values leave out spin–orbit coupling."], "structure": {"cell": {"a": 6.2}, "sites": [["Mg", "4a", 0, 0, 0], ["Ni", "4c", 0.25, 0.25, 0.25], ["Bi", "4b", 0.5, 0.5, 0.5]], "relaxed_in": "r²SCAN", "starting_structure": "a calculated one from the Materials Project", "slab": {"atoms": 12, "thickness_A": 14.3, "surface_cell": {"a": 4.38, "b": 4.38, "gamma": 120.0}}}, "values": {"mean_surface_energy_J_per_m2": 0.9, "work_function_eV": [4.47, 3.07], "mean_tensile_surface_stress_averaged_over_directions_N_per_m": 0.0, "outer_atoms_move_out_from_slab_middle_A": [{"Bi": -0.09}, {"Mg": -0.17}]}, "ground_state": {"method": "r²SCAN", "program": "dft", "energy_above_hull_meV_per_atom": 0, "magnetic_order": "none"}, "run_times": {"this_property": ["The learned potential PET-OMat, first guess at the structure, which DFT may not use (3 atoms): 10 s on 4 vCPUs (AMD EPYC).", "The learned potential PET-OMat, screening and relaxations of candidate slabs, 3 runs (at most 112 atoms): from 25 s (1 face) to 81 s (7 faces) on 16 vCPUs, summing to 2.2 min.", "r²SCAN relaxation in a fixed cell (12 atoms, 81 k-points, cell with vacuum, 4 steps): 1.7 min on 4 vCPUs (AMD EPYC 7R43).", "r²SCAN relaxation in a fixed cell, 3 runs (cell with vacuum): from 18 s (15 atoms, 81 k-points, 3 steps) to 47 s (21 atoms, 54 k-points, 4 steps) on 16 vCPUs (AMD EPYC), summing to 97 s.", "r²SCAN single point, 5 runs: from 38 s (12 atoms, 169 k-points, cell with vacuum) to 1.8 min (3 atoms, 3,510 k-points) on 4 vCPUs, summing to 5.3 min.", "r²SCAN single point, 3 runs (cell with vacuum): from 23 s (15 atoms, 169 k-points) to 49 s (21 atoms, 117 k-points) on 16 vCPUs (AMD EPYC), summing to 1.9 min.", "Together these used 2.0 vCPU-hours.", "These runs were for 4 cuts of its faces together."]}}